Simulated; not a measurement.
{"formula": "InVO4", "space_group": "P2/c", "property": "point defect", "of": {"defect": "V vacancy"}, "method": {"name": "HSE06 supercell at one k-point, with the atoms held where r²SCAN left them after a search in PBEsol, and corrected for its size", "program": "VASP 6.6.1, with our DFT code for the band gap and the permittivities, and pydefect 0.10.1 for the correction", "known_error": "This sort of defect wasn't checked systematically, but donors' levels deeper than 0.1 eV were 0.3 eV from measured ones on average, and anion vacancies' 0.5 eV."}, "notes": ["Charges from +3 to −5 were calculated, in a supercell of 96 atoms whose images lie 11.0 Å apart. There, at one mean-value k-point, away from Γ, VASP relaxed 82 defect structures with PBEsol, and then, with r²SCAN, the best at each charge that the defect held. A relaxation stops, often at its first step in the second functional, once it is predicted to gain under 4 meV more in the first or 8 meV in the second, and that gain is counted. One that runs out of steps may have up to 50 meV left. The size correction (after Kumagai and Oba) uses a static permittivity of 19 to 47 by axis.", "Only the nearest neighbours are listed, so longer bonds may be left out.", "The remaining notes are on the crystal's structure and ground state.", "A real form can lie above another if it is made at high pressure or temperature. DFT can also misrank two forms, as r²SCAN puts rutile above anatase, and hcp Co above bcc.", "The gap in r²SCAN is typically 20 to 30% too narrow, by our tests."], "caution": "Some of these results are doubtful; see the notes after them.", "structure": {"cell": {"a": 4.737, "b": 5.632, "c": 4.942, "beta": 92.15}, "sites": [["In", "2e", 0, 0.2005, 0.25], ["V", "2f", 0.5, 0.6809, 0.25], ["O", "4g", 0.2515, 0.1235, 0.611], ["O", "4g", 0.2897, 0.4032, 0.0441]], "relaxed_in": "r²SCAN", "starting_structure": "a calculated one from the Materials Project"}, "values": {"host_band_gap_eV": 3.04, "stable_charges": [3, 2, 1, 0, -1, -4, -5], "further_charges_may_be_stable": true, "transition_levels": [{"charges": "+3/+2", "above_valence_band_eV": 0.62, "below_conduction_band_eV": 2.42}, {"charges": "+2/+1", "above_valence_band_eV": 1.1, "below_conduction_band_eV": 1.93}, {"charges": "+1/0", "above_valence_band_eV": 1.43, "below_conduction_band_eV": 1.61}, {"charges": "0/-1", "above_valence_band_eV": 1.47, "below_conduction_band_eV": 1.56}, {"charges": "-1/-4", "above_valence_band_eV": null, "below_conduction_band_eV": null}, {"charges": "-4/-5", "above_valence_band_eV": null, "below_conduction_band_eV": null}]}, "ground_state": {"method": "r²SCAN", "program": "our DFT code", "energy_above_hull_meV_per_atom": 57, "magnetic_order": "none"}, "notes_on_the_results": {"notes": ["VASP then ran HSE06 on ten of the defect's structures and on the perfect cell, with the atoms held. Those are the states that were stable in r²SCAN or might become so, and the hybrid hasn't tested any other charge. The valence-band top is the perfect cell's highest level, moved by r²SCAN's step from its k-point to the true top, and the gap of 3.0 eV is HSE06's by our DFT code.", "A hybrid can put a charge's structures and spins in another order than r²SCAN does, and tends to favour bonds between anions. So any other one that r²SCAN had relaxed was to be repeated too, if by r²SCAN's differences of energy it would come within 0.2 eV of being stable in HSE06, or within 0.8 eV where it has more such bonds than r²SCAN's choice. That added two runs, at a charge of +3 and +1, but none of them changes the stable states.", "As the Fermi level rises through the gap, the defect's charge goes from +3 to +2, then +1, then 0, then −1, then −4, then −5. (+3/+2) lies 0.62 eV above the valence-band top and 2.42 eV below the conduction-band bottom. (+2/+1) lies 1.10 eV above the valence-band top and 1.93 eV below the conduction-band bottom. (+1/0) lies 1.43 eV above the valence-band top and 1.61 eV below the conduction-band bottom. (0/−1) lies 1.47 eV above the valence-band top and 1.56 eV below the conduction-band bottom.", "At a charge of −5, its 6 nearest O (at first 1.73 to 2.10 Å away) move about 0.25 Å outwards. At a charge of −4, with one unpaired electron and 84% of the atoms' spin on one O, its 6 nearest O (at first 1.73 to 2.10 Å away) move about 0.25 Å outwards. At a charge of −1, one O atom nearby moves 1.8 Å, into the empty site, and then has 2 O at 1.44 Å. At a charge of 0, with one unpaired electron and 85% of the atoms' spin on three O, one O atom nearby moves 1.7 Å, into the empty site, and then has 2 O at 1.36 Å. At a charge of +1, one O atom nearby moves 1.8 Å, into the empty site, and then has 2 O at 1.44 Å, and 5 atoms have between them formed 3 O–O bonds of 1.43 to 1.49 Å.", "At a charge of +3, HSE06 leaves a force of 1.2 eV/Å, net of any in the perfect cell, on an atom, so that state might gain up to some tenths of an eV by relaxing.", "At a charge of −3 or above, the vacancy's holes can bond the anions around it in many ways. So further starting structures brought those anions together, or moved one towards the empty site. The most promising new structures, if any, were also relaxed in r²SCAN, and count where it finds them clearly lower. A still lower one isn't ruled out. At a charge of −5 the correction for the cell's size is 2.3 eV. It takes the charge as a point, and hasn't been tested here at so high a charge, so what rests on that state is less sure than usual.", "The study in r²SCAN has these doubts, which the hybrid hasn't tested. With the Fermi level at the conduction-band bottom, In on V's site and a distant vacancy of In together cost 3.2 eV less, so there this vacancy may turn into such a pair.", "The charge 0 is stable by only 0.02 eV, which is within this method's error, so it may not be stable at all. In such a compound of V, HSE06's gap may be too wide as well as too narrow, and the levels' depths err with it.", "Separate calculations, on this crystal or similar ones, suggest that, at a charge of −2, −3, −4 or −5, the vacancy may have a lower structure than this search found, in which an atom of another element has left its own site for the empty one. So the values that this is estimated to change most aren't given, and others may be off by some tenths of an eV. The other values and notes are for the structures that were found, which may persist behind a barrier that wasn't calculated.", "The remaining notes are on the crystal's structure and ground state.", "The crystal lies 57 meV per atom above another structure of this formula, a measured one (COD 2106117) in space group Cmcm."]}, "run_times": {"this_property": ["Our DFT code, r²SCAN single point (12 atoms, 72 k-points): 10 s on 4 vCPUs (AMD EPYC).", "Our DFT code, HSE06 single point with band energies (12 atoms, 72 k-points, bands at 2 k-points): 41 s on 16 vCPUs (AMD EPYC).", "Our DFT code, r²SCAN single point with band energies (12 atoms, 160 k-points, bands at 4 k-points): 9 s on 4 vCPUs (AMD EPYC).", "Our DFT code, r²SCAN DFPT Γ-point phonons, permittivity and Born charges with their ground state (12 atoms, 108 k-points, further k-points of its own for the field's response): 29 s on 16 vCPUs (AMD EPYC).", "pydefect, finite-size charge corrections, 113 runs: 1 to 4 s each on 4 vCPUs, summing to 4.5 min.", "Its runs, timed or not, include those on the perfect crystal, and the semilocal search for the defect's structures."]}}